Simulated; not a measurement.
{"formula": "Ca4Cd3In", "space_group": "I4/mmm", "property": "plasma frequency and Fermi velocity", "method": {"name": "r²SCAN", "program": "The DFT code and BoltzTraP2 26.3.1", "known_error": "In our tests on 28 metals, its plasma frequencies missed the measured ones by 13% in the median and were mostly too high, most of all in the magnets Fe and FeSn, at 1.7 and 2.6 times the measured."}, "notes": ["BoltzTraP2 interpolated the bands from 1624 irreducible k-points. The sums over the Fermi surface are at 300 K, without spin–orbit coupling. The plasma frequency is Drude's, unscreened. All electrons are taken to have one mean free path λ, which isn't calculated. Correlations that make electrons heavier are left out."], "values": {"plasma_frequency_eV": 5.28, "rms_fermi_velocity_1e5_m_per_s": 7.32, "resistivity_times_mean_free_path_1e-16_ohm_m2": 13.5, "lowest_plasma_frequency_eV": 5.16, "highest_plasma_frequency_eV": 5.53, "resistivity_times_mean_free_path_along_best_axis_1e-16_ohm_m2": 12.9, "resistivity_times_mean_free_path_along_worst_axis_1e-16_ohm_m2": 13.8}, "structure": {"cell": {"a": 5.427, "c": 15.167}, "sites": [["Ca", "8g", 0, 0.5, 0.1252], ["Cd", "2a", 0, 0, 0], ["Cd", "4e", 0, 0, 0.2495], ["In", "2b", 0, 0, 0.5]], "relaxed_in": "r²SCAN", "starting_structure": "a calculated one from the Alexandria database"}, "ground_state": {"method": "r²SCAN", "program": "dft", "energy_above_hull_meV_per_atom": 0, "magnetic_order": "none"}, "notes_on_the_results": {"notes": ["The plasma frequency is 5.16 eV in the ab plane and 5.53 along c, with a root mean square of 5.28. On their own k-mesh, these sums have 0.56 states per eV and atom at the Fermi level.", "The resistivity times λ is 13.8 × 10⁻¹⁶ Ω m² in the ab plane and 12.9 along c, with a harmonic mean of 13.5."]}, "run_times": {"this_property": ["r²SCAN single point with band energies, 2 runs (8 atoms, 200 k-points): 17 s (bands at 46 k-points) and 24 s (bands at 89 k-points) on 4 vCPUs (Intel Xeon).", "r²SCAN single point with band energies, 7 runs (8 atoms, 200 k-points): from 19 s to 45 s (both of those: bands at 320 k-points) on 16 vCPUs (Intel Xeon), summing to 3.4 min.", "BoltzTraP2, band interpolation and Boltzmann transport, 5 runs (8 atoms, 6 bands): from 7 s (89 irreducible k-points) to 28 s (1,624 irreducible k-points) on 4 vCPUs (AMD EPYC), summing to 63 s.", "Together these used 61 vCPU-minutes."]}}